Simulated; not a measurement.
{"formula": "CuAlI2Br2", "space_group": "C2", "property": "spin–orbit splittings at the band edges", "method": {"name": "r²SCAN with spin–orbit coupling", "program": "dft", "known_error": "In our tests on 11 semiconductors with no atom heavier than tellurium, r²SCAN's split-off energies were typically 5% under the measured ones (in Carrier and Wei, arXiv:cond-mat/0403409), while its gaps are usually too narrow, and its spin splittings have had only one test against measurement (Sakano et al., arXiv:1205.3005)."}, "notes": ["The bands, and so the gap, were made self-consistent with spin–orbit coupling, with no atom moved.", "The remaining notes are on the crystal's structure and ground state.", "r²SCAN binds monovalent Cu in halides too weakly against divalent Cu and the metal, by 0.3 to 0.5 eV for each Cu atom in our tests against measurement. So it makes the real CuCl, CuBr and CuI unstable, and halides with less Cu too stable.", "r²SCAN+rVV10 puts Cu's and Ag's filled d levels too high, so such a compound's gap is typically 1 to 2 eV too narrow, and can close."], "values": {"r²SCAN_gap_without_the_coupling_eV": 3.01, "r²SCAN_gap_with_the_coupling_eV": 2.95, "valence_top_at": "Γ", "conduction_bottom_at": "Γ", "valence_split_off_energy_eV": 0.15, "valence_spin_splitting_meV": 4, "valence_spin_splitting_coefficient_α_eV_Å": 0.12, "conduction_spin_splitting_meV": 0, "conduction_spin_splitting_coefficient_α_eV_Å": 0.09}, "structure": {"cell": {"a": 8.451, "b": 10.885, "c": 5.879, "beta": 134.63}, "sites": [["Cu", "2a", 0, 0, 0], ["Al", "2b", 0, 0.2431, 0.5], ["I", "4c", 0.2438, 0.3752, 1.0025], ["Br", "4c", 0.2278, 0.1256, 0.4949]], "relaxed_in": "r²SCAN+rVV10", "starting_structure": "a calculated one from the Open Quantum Materials Database"}, "ground_state": {"method": "r²SCAN+rVV10", "program": "dft", "energy_above_hull_meV_per_atom": 26, "magnetic_order": "none"}, "notes_on_the_results": {"notes": ["Without the coupling, the valence edge at Γ has three levels within 163 meV. With it, the second pair of levels there lies 131 meV lower than the first, and the third 254 meV lower. That fits one threefold level which the crystal field has split, with a split-off energy of 152 meV, though the levels' orbitals weren't examined.", "Without the coupling, the conduction edge isn't a threefold level that lies clear of the other bands, so it gets no split-off energy.", "Spins at the valence edge: the band's two branches lie 3.9 meV apart. The edge lies 0.024 Å⁻¹ from Γ, where time reversal makes them meet, and under 1 meV higher than the band there. Near Γ they part by 2αk, with a linear coefficient α of 0.12 eV Å along [3 0 −1], 0.08 along [0 1 0], and next to nothing at right angles to both. The spins mix Rashba's pattern with Dresselhaus's. Their component along any one axis makes up at most 71% of their squared length, with each direction of k weighted by its splitting squared. But the spin–orbit field that splits the branches keeps less to one axis than the spins do, since they follow it more fully along some axes than along others. The field's share, which is the largest α² over the sum of α² along α's three principal axes, is 67%, and counts as the overall share. Rashba's pattern makes up 34% of the spins' squared length, with the same weights.", "Spins at the conduction edge: the band's two branches lie within 1 meV of each other. Near Γ they part by 2αk, with a linear coefficient α of 0.09 eV Å along [1 0 2], under 0.05 roughly along [1 0 0], and next to nothing at right angles to both. The spins circle round the point at right angles to k, in Rashba's pattern. Their component along any one axis makes up at most 76% of their squared length, with each direction of k weighted by its splitting squared. Rashba's pattern makes up 91% of the spins' squared length, with the same weights."]}, "run_times": {"this_property": ["r²SCAN single point, 2 runs (6 atoms): 5 s (60 k-points) and 10 s (200 k-points) on 4 vCPUs (AMD EPYC).", "r²SCAN single point with band energies, 2 runs (6 atoms, 60 k-points): 6 s (bands at 10 k-points) and 12 s (bands at 104 k-points) on 4 vCPUs (AMD EPYC).", "r²SCAN+SOC single point with band energies (6 atoms, 60 k-points, with a search for the band edges over many further k-points): 43 s on 16 vCPUs (Intel Xeon).", "Together these used 14 vCPU-minutes."]}}